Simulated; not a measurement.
{"formula": "PbHfO3", "space_group": "Pbam", "property": "relaxed structure and ground state", "method": {"name": "r²SCAN+D4", "program": "dft", "in_general": "The crystal is relaxed with density functional theory in a plane-wave PAW code, using r²SCAN+D4, with spin. That is r²SCAN, a meta-GGA functional, with the D4 correction for dispersion forces. DFT starts from a learned potential's guess (PET-MAD or PET-OMat) where that lies near the starting structure, and from the starting structure too where the guess goes far. A few collinear magnetic orders are tried wherever a moment survives, and the relaxation keeps the starting symmetry unless such an order lowers it. All this is at 0 K, for perfectly ordered crystals, without zero-point energy, spin–orbit coupling or a Hubbard U. D4 adds an attraction between pairs of atoms, whose strength goes by their elements, their numbers of neighbours and their estimated charges, and a term for triples. For many elements the pairs' strength can change abruptly with the number of neighbours, which put steps of up to 40 meV per atom in the energies of their measured crystals as we scaled the cells. Such steps turned up with Be, Na, Mg, K, Ca, Cr, Mn, Fe, Co, Ni, Rb, Sr, Tc, Ru, Pd, In, Sn, Cs, Ba, Eu, Re, Os, Tl and Pb, though seldom with some of them. Smaller ones, of up to about 7 meV per atom, also turned up with some of the other elements, most often Mo and W.", "caveats": ["Spin–orbit coupling, which is left out, may narrow this gap. In our tests on 186 insulators with lead, pooled over methods from PBE and r²SCAN to hybrids and G₀W₀, it took 0.3 eV off the gap in the median, and up to 1.4."]}, "notes": ["The dispersion term of r²SCAN+D4 can change abruptly with an atom's number of neighbours. As we scaled measured crystals' cells, this put steps of up to 13 meV per atom in the energies of some with Pb. We didn't check this crystal or its elements' references for such a step. One could make its cell and energy wrong."], "values": {"volume_Å3_per_atom": 14.0, "density_g_per_cm3": 10.29, "formation_energy_eV_per_atom": -2.807, "band_gap_eV": 3.21, "least_direct_gap_eV": 3.21, "magnetic_order": "none"}, "structure": {"cell": {"a": 5.852, "b": 11.714, "c": 8.171}, "sites": [["Pb", "4g", 0.2082, 0.1298, 0], ["Pb", "4h", 0.2022, 0.1242, 0.5], ["Hf", "8i", 0.2418, 0.376, 0.2503], ["O", "4e", 0, 0, 0.2931], ["O", "4f", 0, 0.5, 0.2688], ["O", "4g", 0.2043, 0.9023, 0], ["O", "4h", 0.2281, 0.846, 0.5], ["O", "8i", 0.0281, 0.2395, 0.2216]], "relaxed_in": "r²SCAN+D4", "starting_structure": "a measured one from the Crystallography Open Database", "before_relaxation": {"space_group": "Pbam", "cell": {"a": 5.84, "b": 11.706, "c": 8.175}, "sites": [["Pb", "4g", 0.2072, 0.1298, 0], ["Pb", "4h", 0.2114, 0.1232, 0.5], ["Hf", "8i", 0.2421, 0.3745, 0.2545], ["O", "4e", 0, 0, 0.2932], ["O", "4f", 0, 0.5, 0.265], ["O", "4g", 0.1996, 0.9017, 0], ["O", "4h", 0.2329, 0.8439, 0.5], ["O", "8i", 0.028, 0.241, 0.219]]}}, "measured": ["Measured at an unlisted temperature: a = 5.840 Å, b = 11.706 Å and c = 8.175 Å (Philosophical Magazine, Part A 79, 847, 1999; COD 1521291). The relaxed volume is 0.2% larger. In the measured cell, the relaxed fractional coordinates put every atom within 0.06 Å of its measured place."], "notes_on_the_results": {"notes": ["Relaxed PbHfO₃: space group Pbam, 40 atoms in the primitive cell, 14.00 Å³ per atom, 10.29 g/cm³", "Neighbours: Pb1 has 4 O (1 at 2.44, 2 at 2.46 and 1 at 2.66 Å) [PbO₄, all to one side, with angles of 70, 81, 95 and 121°; 4 more O at 3.02 to 3.09 Å]. Pb2 has 8 O at 2.52 to 2.95 Å [2 more O at 3.26 to 3.35 Å]. Hf has 6 O at 2.03 to 2.17 Å [HfO₆ octahedron, angles 82 to 98°]. O1, O3 and O4 have 2 Hf at 2.08 to 2.13 Å (156 to 161° apart) and 2 Pb at 2.44 to 2.66 Å. O2 has 2 Hf at 2.03 Å (171° apart) and 2 Pb at 2.95 Å. O5 has 2 Hf at 2.04 and 2.17 Å (162° apart) and 2 Pb at 2.46 and 2.84 Å. The shortest Pb–Hf distance is 3.38 Å and Pb–Pb 3.75 Å.", "Formation energy: −2.807 eV per atom, from fcc Pb (space group Fm-3m), hcp Hf (space group P6_3/mmc) and O₂ molecules.", "Magnetism: no moments survive from a start with parallel spins.", "Band gap (r²SCAN+D4): 3.21 eV, direct, at Γ. Spin–orbit coupling, which is left out, may narrow this gap. In our tests on 186 insulators with lead, pooled over methods from PBE and r²SCAN to hybrids and G₀W₀, it took 0.3 eV off the gap in the median, and up to 1.4."]}, "run_times": {"this_calculation": ["The learned potential PET-MAD, first guess at the structure, which DFT may not use (40 atoms): 22 s on 4 vCPUs (AMD EPYC).", "r²SCAN+D4 single point (40 atoms, 16 k-points, spin-polarised): 3.3 min on 4 vCPUs (Intel Xeon).", "r²SCAN+D4 single point (40 atoms, 80 k-points): 38 s on 16 vCPUs (AMD EPYC).", "r²SCAN+D4 relaxation (40 atoms, 16 k-points, 6 steps): 47 s on 16 vCPUs (AMD EPYC).", "r²SCAN+D4 single point with band energies, 3 runs (40 atoms, 16 k-points): from 11 s (bands at 6 k-points) to 37 s (bands at 42 k-points) on 16 vCPUs, summing to 73 s.", "Together these used 57 vCPU-minutes."]}}